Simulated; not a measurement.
{"formula": "Ti2MnAl", "space_group": "P4/mmm", "property": "plasma frequency and Fermi velocity", "method": {"name": "r²SCAN", "program": "The DFT code and BoltzTraP2 26.3.1", "known_error": "In our tests on 28 metals, its plasma frequencies missed the measured ones by 13% in the median and were mostly too high, most of all in the magnets Fe and FeSn, at 1.7 and 2.6 times the measured."}, "notes": ["BoltzTraP2 interpolated the bands from 2024 irreducible k-points. The sums over the Fermi surface are at 300 K, without spin–orbit coupling. The plasma frequency is Drude's, unscreened. All electrons are taken to have one mean free path λ, which isn't calculated. Correlations that make electrons heavier are left out."], "structure": {"cell": {"a": 3.06, "c": 6.18}, "sites": [["Ti", "2g", 0, 0, 0.2245], ["Mn", "1c", 0.5, 0.5, 0], ["Al", "1d", 0.5, 0.5, 0.5]], "relaxed_in": "r²SCAN", "starting_structure": "a calculated one from the Open Quantum Materials Database"}, "values": {"plasma_frequency_eV": 2.39, "rms_fermi_velocity_1e5_m_per_s": 3.12, "resistivity_times_mean_free_path_1e-16_ohm_m2": 30.7, "lowest_plasma_frequency_eV": 2.38, "highest_plasma_frequency_eV": 2.42, "resistivity_times_mean_free_path_along_best_axis_1e-16_ohm_m2": 26.2, "resistivity_times_mean_free_path_along_worst_axis_1e-16_ohm_m2": 33.6}, "ground_state": {"method": "r²SCAN", "program": "dft", "energy_above_hull_meV_per_atom": 51, "magnetic_order": "none"}, "notes_on_the_results": {"notes": ["The plasma frequency is 2.38 eV in the ab plane and 2.42 along c, with a root mean square of 2.39. On their own k-mesh, these sums have 0.33 states per eV and atom at the Fermi level.", "The resistivity times λ is 33.6 × 10⁻¹⁶ Ω m² in the ab plane and 26.2 along c, with a harmonic mean of 30.7.", "The remaining notes are on the crystal's structure and ground state.", "The crystal lies 51 meV per atom above another structure of this formula, one from the Materials Project in space group F-43m."]}, "run_times": {"this_property": ["r²SCAN single point with band energies, 6 runs (4 atoms, 810 k-points): from 8 s (bands at 126 k-points) to 12 s (bands at 792 k-points) on 4 vCPUs (AMD EPYC), summing to 55 s.", "r²SCAN single point with band energies (4 atoms, 810 k-points, bands at 2,024 k-points): 11 s on 16 vCPUs (AMD EPYC).", "BoltzTraP2, band interpolation and Boltzmann transport, 4 runs (4 atoms): from 4 s (2 bands, 126 irreducible k-points) to 24 s (3 bands, 2,024 irreducible k-points) on 4 vCPUs (AMD EPYC), summing to 38 s.", "Together these used 9.1 vCPU-minutes."]}}